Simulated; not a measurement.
{"formula": "Cs2AgP", "space_group": "Cmcm", "property": "orbital make-up of the electronic states", "method": {"name": "r²SCAN+rVV10, with Löwdin's projections of the states", "program": "our DFT code", "known_error": "In our tests on 61 crystals, our DFT code and VASP agreed within 0.05 eV on a centre and 1 point on a share nine times in ten, but another choice of orbitals often changes a share by 10 to 60% of itself, and typically moves a centre by 0.1 eV, or by 0.3 for an early metal's d and 0.7 for a metal's p."}, "notes": ["Our DFT code projects the states on free atoms' orbitals, made orthogonal by Löwdin's method, and our own script averages over energy, so counts and shares are approximate.", "A shell's centre is the mean energy of the middle 80% of its filled states, over all its element's atoms, and its marks are the means around their 10% and 90% points. Its count includes its share of the bonds, so a formally empty shell has one too.", "Energies are from the valence-band top, and states are counted down to −12 eV, or −17 for Cs 5p and P 3p. A shell may have gaps between its marks, so its centre is a mean and needn't be a level. Weight in a distant band can pull a mark far out, and the centre too.", "The shares of the highest filled and the lowest empty state are means over any states that are degenerate with them. Those within 0.3 eV can differ, since a flatter band nearby can outweigh that state.", "The empty d shell of Cs isn't projected on, so the other atoms' shares take in part of that weight.", "These states are calculated without spin–orbit coupling, which would split Cs 5p.", "The remaining notes are on the crystal's structure and ground state.", "The gap in r²SCAN+rVV10 is typically 20 to 30% too narrow, by our tests."], "caution": "Some of these results are doubtful; see the notes after them.", "values": {"filled_shells": {"Cs 5p": {"electrons_per_atom": 5.9, "centre_eV": -9.84, "lower_mark_eV": -10.6, "upper_mark_eV": -9.2}, "Ag 4d": {"electrons_per_atom": 9.8, "centre_eV": -4.22, "lower_mark_eV": -4.8, "upper_mark_eV": -3.5}, "P 3p": {"electrons_per_atom": 4.6, "centre_eV": -1.2, "lower_mark_eV": -3.9, "upper_mark_eV": -0.3}}, "shares_within_0.3_eV_of_the_valence_band_top_percent": {"P 3p": 76, "Ag 4d": 8, "the rest": 15}, "shares_within_0.3_eV_of_the_conduction_band_bottom_percent": {"P 3p": 6, "the rest": 93}, "shares_of_the_highest_filled_state_percent": {"P 3p": 79, "Ag 4d": 9, "the rest": 13}, "shares_of_the_lowest_empty_state_percent": {"P 3p": 5, "the rest": 95}}, "structure": {"cell": {"a": 10.896, "b": 7.937, "c": 6.251}, "sites": [["Cs", "8g", 0.1709, 0.3566, 0.25], ["Ag", "4a", 0, 0, 0], ["P", "4c", 0, 0.7638, 0.25]], "relaxed_in": "r²SCAN+rVV10", "starting_structure": "a calculated one, made by putting other elements into a structure from the Materials Project or the Crystallography Open Database and relaxing it with the learned potential PET-OMat"}, "ground_state": {"method": "r²SCAN+rVV10", "program": "our DFT code", "energy_above_hull_meV_per_atom": 0, "magnetic_order": "none"}, "notes_on_the_results": {"notes": ["The highest energy at which Cs 5p holds most of the states is −9.11 eV, with no empty range between that and the next filled states.", "The rest of the states lies in shells that aren't named, such as most elements' outer s, or in no orbital, as between the atoms. At the conduction-band bottom it is so large that the named shells are a poor description. Most metals' empty p shells aren't projected on, so their neighbours' counts and shares take in part of that weight."]}, "run_times": {"this_property": ["Our DFT code, r²SCAN+rVV10 single point with density of states (8 atoms, 4×4×4 k-mesh, 9×9×9 k-mesh for the density of states): 21 s on 16 vCPUs (Intel Xeon)."]}}